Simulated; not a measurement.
{"title": "Hf dissolved in CsCl-type RuSi", "series": ["Guests in CsCl-type RuSi, on the Ru site", "Guests in CsCl-type RuSi, on the Si site", "Hf in silicides, on a metal's site", "Hf in silicides, on a non-metal's site"], "method": "Plane-wave PAW DFT in our DFT code, in a neutral periodic cell of the ideal crystal, of fixed size, at 0 K, with no zero-point energy or spin–orbit coupling. The learned potential PET-OMat-S 1.0 proposed starting structures, and gives none of the values. r²SCAN relaxed them with quicker settings: a 2×2×2 k-mesh, a smearing of 0.2 eV, coarser grids, larger cores for a host's late metals, and plane waves that fade out around 390 eV. r²SCAN's energies are single points at those structures, on a 6×6×6 mesh (interpolated from a coarser one) with that cutoff at 450 eV and a search for lower electronic and magnetic states, and are extrapolated from a smearing of 0.1 eV to none. PBEsol, RPBE and optB86b-vdW gave single points on the coarse mesh, with spin only where r²SCAN has moments and with those structures stretched to each one's own lattice, and take r²SCAN's correction for the mesh.", "definitions": "A solution energy is that of putting one guest atom in the crystal, and is positive where that costs energy. The guest comes from hexagonal close-packed Hf. A removed host atom goes to a reservoir at either of two limits. Each is where the host meets that pure element (hexagonal close-packed Ru; diamond-cubic Si) or, if that comes first, where the other element's vacancies cost nothing. Each method has its own limits, which are named as in r²SCAN. These are outer bounds, which ignore antisites, the host's other compounds and any that the guest would form. A relaxation volume is by how much the defect would swell a free crystal, from the cell's pressure. The strain energy is roughly what that swelling would take off the solution energy, and hasn't been taken off. A route's highest saddle includes the making of any vacancy, and so is its activation energy in equilibrium, along its easiest direction. Routes and sites that aren't listed aren't compared, and may be lower.", "known_errors": "These solution energies haven't been checked against measurements. In compounds, activation energies were on average 51% off the measured ones, and 9 of 10 were too high. That misses our mark for the values. In tests, a final mesh 1.6 times as dense moved 9 solution energies by 0.03 eV on average (0.9% of their size, and 0.06 eV at most). Cells of twice the size moved 15 solution energies by 0.05 eV on average (1.4% of their size, and 0.19 eV at most). VASP in our DFT code's place moved 9 solution energies by 0.01 eV on average (0.3% of their size, and 0.03 eV at most).", "doubts": ["Some of these results are doubtful; see the notes after them."], "host": {"name": "CsCl-type RuSi", "structure": "CsCl type", "space_group": "Pm-3m (221)", "r²SCAN lattice constants, Å": [2.914, 2.914, 2.914], "r²SCAN bulk modulus, GPa": 279, "supercell": "108 sites, at least 12.36 Å from their images", "formation energy, eV per atom": {"r²SCAN": -0.65, "PBEsol": -0.71, "RPBE": -0.6, "optB86b-vdW": -0.59}, "r²SCAN mean Bader charges, e": {"Ru": -0.78, "Si": 0.78}, "r²SCAN chemical potentials, in eV from the pure elements'": {"Si-rich": {"Ru": -1.3, "Si": 0.0}}}, "sites": {"on the Ru site": {"solution energy, eV": {"against pure Ru": {"r²SCAN": 2.63, "PBEsol": 2.31, "RPBE": 2.24, "optB86b-vdW": 2.13}, "Ru-rich (where Si vacancies cost nothing)": {"PBEsol": 1.8, "RPBE": 1.51, "optB86b-vdW": 1.55}, "Si-rich": {"r²SCAN": 1.33, "PBEsol": 0.88, "RPBE": 1.04, "optB86b-vdW": 0.95}}, "in r²SCAN": {"guest's nearest atoms' distances, Å": {"Si": [2.62, 2.63, 2.63, 2.63, 2.63, 2.63, 2.64, 2.64], "Ru": [2.95, 2.96, 2.96, 2.97, 2.97, 2.97]}, "guest's Bader charge, e": 1.33, "guest's Bader volume, Å³": 11.9, "guest's moment, μB": 0.0, "relaxation volume, Å³": 9.9, "those distances in the perfect crystal, Å": {"Si": [2.52, 2.52, 2.52, 2.52, 2.52, 2.52, 2.52, 2.52], "Ru": [2.91, 2.91, 2.91, 2.91, 2.91, 2.91]}, "guest's distance from the site, Å": 0.01, "largest move of a host atom, Å": 0.11, "strain energy of the fixed cell, eV": 0.06, "atoms around the guest (x y z from it, Å)": "Si -1.52 -1.51 1.51; Si 1.53 -1.51 1.51; Si -1.52 -1.51 -1.53; Si -1.52 1.53 1.50; Si 1.52 1.53 1.50; Si 1.52 -1.51 -1.53; Si -1.51 1.53 -1.52; Si 1.52 1.53 -1.52; Ru 0.00 -2.95 -0.01; Ru 0.00 0.01 2.96; Ru -2.96 0.01 -0.01; Ru 2.97 0.01 -0.01; Ru 0.00 2.97 -0.01; Ru 0.00 0.01 -2.97"}}, "on the Si site": {"solution energy, eV": {"against pure Si": {"PBEsol": 0.13, "RPBE": 0.02, "optB86b-vdW": -0.15}, "Ru-rich (where Si vacancies cost nothing)": {"PBEsol": -0.79, "RPBE": -0.46, "optB86b-vdW": -0.75}, "Si-rich": {"PBEsol": 0.13, "RPBE": 0.02, "optB86b-vdW": -0.15}}, "in r²SCAN": {"guest's nearest atoms' distances, Å": {"Ru": [2.61, 2.61, 2.61, 2.61, 2.61, 2.61, 2.61, 2.61], "Si": [2.93, 2.93, 2.93, 2.93, 2.93, 2.93]}, "guest's Bader charge, e": 1.63, "guest's Bader volume, Å³": 10.7, "guest's moment, μB": 0.0, "relaxation volume, Å³": 8.6, "those distances in the perfect crystal, Å": {"Ru": [2.52, 2.52, 2.52, 2.52, 2.52, 2.52, 2.52, 2.52], "Si": [2.91, 2.91, 2.91, 2.91, 2.91, 2.91]}, "guest's distance from the site, Å": 0.0, "largest move of a host atom, Å": 0.09, "strain energy of the fixed cell, eV": 0.05, "atoms around the guest (x y z from it, Å)": "Ru -1.51 -1.51 1.51; Ru -1.51 -1.51 -1.51; Ru -1.51 1.51 1.51; Ru 1.51 1.51 1.51; Ru 1.51 -1.51 1.51; Ru 1.51 1.51 -1.51; Ru 1.51 -1.51 -1.51; Ru -1.51 1.51 -1.51; Si 0.00 0.00 2.93; Si 0.00 0.00 -2.93; Si -2.93 0.00 0.00; Si 0.00 -2.93 0.00; Si 0.00 2.93 0.00; Si 2.93 0.00 0.00"}}}, "compared": {"Ru-rich (where Si vacancies cost nothing)": {"lowest of these sites": {"r²SCAN": "Si site", "PBEsol": "Si site", "RPBE": "Si site", "optB86b-vdW": "Si site"}, "each route's highest saddle over the guest on its lowest site, or in a pair with a vacancy where that lies lower, eV": {"by Ru vacancies": {"r²SCAN": 6.2, "PBEsol": 7.54, "RPBE": 6.14, "optB86b-vdW": 6.85}, "by Si vacancies": {"r²SCAN": 4.09, "PBEsol": 3.86, "RPBE": 3.6, "optB86b-vdW": 3.72}}, "such a pair's depth under the lowest site, with its vacancy paid for and with no clusters, eV": {"on Si sites": {"r²SCAN": 0.1, "PBEsol": 0.16, "RPBE": 0.22, "optB86b-vdW": 0.22}}, "lowest of these routes": {"r²SCAN": "by Si vacancies", "PBEsol": "by Si vacancies", "RPBE": "by Si vacancies", "optB86b-vdW": "by Si vacancies"}}, "Si-rich": {"lowest of these sites": {"r²SCAN": "Si site", "PBEsol": "Si site", "RPBE": "Si site", "optB86b-vdW": "Si site"}, "each route's highest saddle over the guest on its lowest site, eV": {"by Ru vacancies": {"r²SCAN": 5.29, "PBEsol": 4.62, "RPBE": 4.51, "optB86b-vdW": 4.82}, "by Si vacancies": {"r²SCAN": 4.25, "PBEsol": 4.62, "RPBE": 3.85, "optB86b-vdW": 4.09}}, "lowest of these routes": {"r²SCAN": "by Si vacancies", "PBEsol": "by Ru vacancies", "RPBE": "by Si vacancies", "optB86b-vdW": "by Si vacancies"}}}, "notes_on_the_results": {"doubts": ["In r²SCAN the guest and a vacancy on the Ru sites still attract by 0.36 eV when 5.05 Å apart. If that comes from the cell's size, that site's solution, binding and activation energies are off by up to as much.", "The route by Ru vacancies has doubts, which its own record lists."]}, "run_times": ["r²SCAN relaxation of the perfect supercell, in our DFT code (108 atoms): 90 s on 16 vCPUs (Intel Xeon).", "r²SCAN single points at the full cutoff, on the fine mesh with a search for lower electronic states, and on the coarse mesh, in our DFT code, 3 runs (108 atoms): 41 to 60 s each on one H100.", "single points in PBEsol, RPBE, optB86b-vdW, in our DFT code, 3 runs (108 atoms): 10 to 13 s each on one H100.", "relaxations of a reference crystal or molecule in each functional, in our DFT code, 8 runs (2 to 8 atoms): 6 to 24 s each on 8 vCPUs (AMD EPYC).", "a search for single sites' forms with the learned potential PET-OMat-S 1.0, which only proposes structures, 2 runs (108 atoms): 52 to 63 s each on 4 vCPUs (AMD EPYC).", "r²SCAN relaxations of one site, in our DFT code, 2 runs (108 atoms): 43 to 64 s each on 8 vCPUs (AMD EPYC 9755, Intel Xeon 6975P-C)."]}